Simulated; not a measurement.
{"formula": "La2Ni4CuGa3", "space_group": "P-4m2", "property": "relaxed structure and formation energy", "method": {"name": "r²SCAN", "program": "dft", "known_error": "On alloys and other crystals with few anions or none in our tests, it missed measured formation enthalpies by 0.05 eV per atom and volumes by 1.5% on average. Its competing phases and elements may have used any of our builds. Put on one zero, their energies agreed within 0.13 meV per atom in nine of ten, but about one magnetic run in fifty ended in another state."}, "notes": ["A learned potential took the relaxation's first steps, and DFT finished it. No distortion of lower symmetry was looked for, except any that an order of spins or orbitals brings, so the crystal may be unstable against one.", "The hull is built from a list of measured and predicted phases of these elements, in the same method. Most of those were relaxed by a learned potential and then loosely by DFT, which in a few left the potential's cell as it was.", "In our tests the cohesive energies of 22 transition metals missed by 0.4 eV per atom on average, and a compound carries its elements' errors in proportion.", "The states at the Fermi level are averaged over about 0.1 eV.", "A label such as Ni1 counts that element's sites, in the structure's order.", "The formation energy is relative to double hcp La, ferromagnetic fcc Ni, fcc Cu and α-Ga.", "Our list of phases has no other structure of this formula, so none was compared."], "values": {"formation_energy_eV_per_atom": -0.456, "energy_above_hull_meV_per_atom": 40, "cohesive_energy_eV_per_atom": 4.34, "band_gap_eV": 0.0, "states_at_fermi_level_per_eV_per_atom": 0.68, "unenhanced_sommerfeld_coefficient_mJ_per_K2_per_mol_of_atoms": 1.6, "density_g_per_cm3": 7.64, "volume_Å3_per_atom": 17.06, "magnetic_order": "none", "list_of_orders": [{"order": "spins opposed in all of the Ni1–Ni1 pairs at 9.81 Å (0.2 μB on Ni)", "energy_meV_per_magnetic_atom": -2.5}, {"order": "parallel spins (0.2 μB on Ni)", "energy_meV_per_magnetic_atom": -1.8}, {"order": "parallel spins (0.2 μB on only half of the Ni)", "energy_meV_per_magnetic_atom": -1.8}, {"order": "no moments", "energy_meV_per_magnetic_atom": 0}], "dimensions_of_bonding": 3, "is_polar": false, "nearest_neighbours_Å": {"Ni–Ga": 2.39, "Ni–Cu": 2.45, "La–Ni": 3.17}, "neighbours": {"La": "8 Ni (4 at 3.17 and 4 at 3.22 Å), 6 Ga at 3.22 Å and 2 Cu at 3.22 Å", "Ni1 and Ni2": "4 Ga at 2.39 Å, 4 Ni at 2.95 Å and 4 La at 3.22 Å", "Ni3": "2 Cu at 2.45 Å, 3 Ga at 2.45 Å and 4 La at 3.17 Å", "Cu": "4 Ni at 2.45 Å, 4 Ga at 2.95 Å and 4 La at 3.22 Å [distorted cuboctahedron]", "Ga1": "4 Ni at 2.45 Å, 4 Cu at 2.95 Å and 4 La at 3.22 Å [distorted cuboctahedron]", "Ga2": "5 Ni (4 at 2.39 and 1 at 2.45 Å) and 4 La at 3.22 Å"}, "shortest_distances_of_other_pairs_Å": {"Ga–Ga": 3.76}, "lowest_mixture_of_other_formulas": [{"formula": "LaNiGa2", "space_group": "Cmmm", "share_of_atoms": 0.433, "formation_energy_eV_per_atom": -0.672, "structure_is_from": "the Materials Project"}, {"formula": "LaNi4Ga", "space_group": "Cmmm", "share_of_atoms": 0.4, "formation_energy_eV_per_atom": -0.408, "structure_is_by_analogy": true}, {"formula": "LaNiCu12", "space_group": "Fm-3c", "share_of_atoms": 0.117, "formation_energy_eV_per_atom": -0.094, "structure_is_by_analogy": true}, {"formula": "LaNiGa", "space_group": "P2_1/c", "share_of_atoms": 0.05, "formation_energy_eV_per_atom": -0.615, "structure_is_from": "the Materials Project"}], "energy_above_that_mixture_meV_per_atom": 40}, "structure": {"cell": {"a": 4.17, "c": 9.808}, "sites": [["La", "2g", 0, 0.5, 0.2501], ["Ni", "1a", 0, 0, 0], ["Ni", "1b", 0.5, 0.5, 0], ["Ni", "2g", 0, 0.5, 0.6308], ["Cu", "1c", 0.5, 0.5, 0.5], ["Ga", "1d", 0, 0, 0.5], ["Ga", "2g", 0, 0.5, 0.8807]], "relaxed_in": "r²SCAN", "before_relaxation": {"source": "a calculated one from the Alexandria database", "space_group": "P-4m2", "cell": {"a": 4.182, "c": 9.955}, "sites": [["La", "2g", 0, 0.5, 0.2503], ["Ni", "1a", 0, 0, 0], ["Ni", "1b", 0.5, 0.5, 0], ["Ni", "2g", 0, 0.5, 0.6328], ["Cu", "1c", 0.5, 0.5, 0.5], ["Ga", "1d", 0, 0, 0.5], ["Ga", "2g", 0, 0.5, 0.8786]]}}, "notes_on_the_results": {"notes": ["This is the lowest state found from 11 collinear starts. The list's distances and energies, per magnetic atom, are from rougher runs with fewer k-points, on the structure relaxed from parallel spins. With the two compared states relaxed and with the full k-points, the lowest of them loses its moments. The atoms that count as magnetic here are half of the Ni."]}, "run_times": {"relaxation_and_ground_state": ["The learned potential PET-OMat, first guess at the structure, which DFT may not use (10 atoms): 9 s on 4 vCPUs (AMD EPYC).", "r²SCAN single point, 12 runs: from 12 s (10 atoms, 196 k-points, light settings) to 87 s (20 atoms, 98 k-points, spin-polarised, light settings) on 4 vCPUs (AMD EPYC), summing to 6.1 min.", "r²SCAN single point, 11 runs (spin-polarised): from 17 s (10 atoms, 576 k-points) to 65 s (20 atoms, 288 k-points) on 16 vCPUs (AMD EPYC), summing to 7.0 min.", "r²SCAN relaxation (10 atoms, 256 k-points, 5 steps): 14 s on 16 vCPUs (AMD EPYC).", "r²SCAN single point with band energies (10 atoms, 256 k-points, bands at 144 k-points): 12 s on 16 vCPUs (AMD EPYC).", "Together these used 2.4 vCPU-hours."]}}